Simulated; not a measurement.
{"formula": "Sr8IrIn2", "space_group": "C2/m", "property": "Mössbauer parameters", "of": {"nucleus": "193Ir"}, "method": {"name": "r²SCAN", "program": "our DFT code", "known_error": "In our tests its isomer shifts missed 7 measured ones by 0.12 mm/s on average, of a range of 2.5, but none was in an alloy."}, "notes": ["The parameters are for atoms at rest. They are calculated with harder PAW data than usual. Velocities are for the γ ray of 73 keV. The splitting has the sign of eQVzz, for the ground level's tabulated quadrupole moment Q of +751 mb (Stone, IAEA, INDC(NDS)-0833, 2021).", "The isomer shift is against Ir metal, from the density at the nucleus by a straight line that is fitted to the measured shifts of 7 sites. So few sites make the known error itself unsure, and five of them are complex ions, which we calculated in salts of our own choice. We have compared this nucleus's splitting with measurement in only one oxide, where they agreed.", "Spin–orbit coupling is left out, which can move the gradients at and beside Ir and In. In our tests it moved some heavy elements' by next to nothing, and Bi's in Bi₂Se₃ by over half.", "In our repeats, our DFT code's and VASP's largest splittings of this nucleus differed by over a quarter in 8 of 34 crystals."], "structure": {"cell": {"a": 19.942, "b": 5.795, "c": 7.626, "beta": 108.41}, "sites": [["Sr", "4i", 0.0925, 0, 0.4053], ["Sr", "4i", 0.1459, 0, 0.9477], ["Sr", "4i", 0.2878, 0, 0.71], ["Sr", "4i", 0.4772, 0, 0.2026], ["Ir", "2a", 0, 0, 0], ["In", "4i", 0.3192, 0, 0.2919]], "relaxed_in": "r²SCAN", "starting_structure": "a calculated one from the Alexandria database"}, "values": {"sites": {"Ir": {"isomer_shift_mm_per_s": 1.7}}}, "ground_state": {"method": "r²SCAN", "program": "our DFT code", "energy_above_hull_meV_per_atom": 67, "magnetic_order": "none"}, "notes_on_the_results": {"notes": ["By Löwdin's projections, Ir's d orbitals hold 8.30 electrons, and dxy + dx²−y² − (dxz + dyz)/2 − dz² is +0.01, with z along the axis of Vzz. These counts move charge from anions to cations, so they compare only between sites with like neighbours, and to about 0.03 electron. A positive imbalance makes Vzz more positive, but uneven p orbitals, which aren't counted, often outweigh it."]}, "run_times": {"this_property": ["Our DFT code, r²SCAN single point with electric field gradients, 2 runs (11 atoms, 800 eV cutoff): 51 s (243 k-points) and 89 s (480 k-points) on 16 vCPUs (AMD EPYC).", "Our DFT code, r²SCAN single point (11 atoms, 243 k-points): 23 s on 16 vCPUs (AMD EPYC).", "Together these used 43 vCPU-minutes."]}}